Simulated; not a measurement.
{"formula": "Tl2PaSb2Se6", "space_group": "C2/m", "property": "orbital make-up of the electronic states", "method": {"name": "r²SCAN+rVV10, with Löwdin's projections of the states", "program": "our DFT code", "known_error": "In our tests on 61 crystals, our DFT code and VASP agreed within 0.05 eV on a centre and 1 point on a share nine times in ten, but another choice of orbitals often changes a share by 10 to 60% of itself, and typically moves a centre by 0.1 eV, or by 0.3 for an early metal's d and 0.7 for a metal's p."}, "notes": ["Our DFT code projects the states on free atoms' orbitals, made orthogonal by Löwdin's method, and our own script averages over energy, so counts and shares are approximate.", "A shell's centre is the mean energy of the middle 80% of its filled states, over all its element's atoms, and its marks are the means around their 10% and 90% points. Its count includes its share of the bonds, so a formally empty shell has one too.", "Energies are from the valence-band top, and states are counted down to −12 eV, or −17 for Tl 6s, Tl 6p, Pa 6d, Sb 5s, Sb 5p and Se 4p. A shell may have gaps between its marks, so its centre is a mean and needn't be a level. Weight in a distant band can pull a mark far out, and the centre too.", "In reality the 5f states of Pa are much changed by spin–orbit coupling and by correlation, which are left out, so their figures are only a rough guide.", "The shares of the highest filled and the lowest empty state are means over any states that are degenerate with them. Those within 0.3 eV can differ, since a flatter band nearby can outweigh that state.", "The rest of the states lies in shells that aren't named, such as most elements' outer s, or in no orbital, as between the atoms. Most metals' empty p shells aren't projected on, so their neighbours' counts and shares take in part of that weight.", "The d shell of Pa is wide enough to take in part of the neighbours' states, so its weight in the filled states can be too high.", "These states are calculated without spin–orbit coupling, which would split Sb 5p, Se 4p and Tl 6p, and could mix or swap the make-up of the band edges.", "The remaining notes are on the crystal's structure and ground state.", "Few compounds of Pa have been made, so a missing competing phase is likelier than usual.", "A partly filled 5f shell has several states in r²SCAN, and a calculation can end in one that is up to 0.1 eV per atom above the lowest, with another gap and another ranking of the magnetic orders.", "r²SCAN puts the filled 5f levels of protactinium too high and the empty ones too low, so the real gap may be much wider than r²SCAN's.", "The ground state's band edges weren't searched for again with spin–orbit coupling, so its gap with that may be too wide. The ground state's two gaps alone don't show whether spin–orbit coupling has inverted the bands.", "With spin–orbit coupling a gap in r²SCAN+rVV10 is usually too narrow, unless the bands are inverted, so it needn't be nearer the real one than the gap without.", "r²SCAN+rVV10 can choose the wrong magnetic order, or give one to a crystal that really has none."], "caution": "The crystal's structure or ground state is in some doubt; see the notes after the results.", "structure": {"cell": {"a": 7.169, "b": 12.55, "c": 7.958, "beta": 107.79}, "sites": [["Tl", "4g", 0, 0.1649, 0], ["Pa", "2c", 0, 0, 0.5], ["Sb", "4h", 0, 0.3317, 0.5], ["Se", "4i", 0.2634, 0, 0.2899], ["Se", "8j", 0.236, 0.166, 0.7084]], "relaxed_in": "r²SCAN+rVV10", "starting_structure": "a calculated one from the Alexandria database"}, "values": {"filled_shells": {"Tl 6s": {"electrons_per_atom": 1.9, "centre_eV": -5.51, "lower_mark_eV": -6.7, "upper_mark_eV": -1.8}, "Tl 6p": {"electrons_per_atom": 1.0, "centre_eV": null, "lower_mark_eV": null, "upper_mark_eV": -2.1}, "Pa 6d": {"electrons_per_atom": 2.4, "centre_eV": null, "lower_mark_eV": null, "upper_mark_eV": -1.6}, "Pa 5f": {"electrons_per_atom": 1.8, "centre_eV": -0.94, "lower_mark_eV": -3.1, "upper_mark_eV": 0.0}, "Sb 5s": {"electrons_per_atom": 1.9, "centre_eV": -8.97, "lower_mark_eV": -13.1, "upper_mark_eV": -1.5}, "Sb 5p": {"electrons_per_atom": 2.3, "centre_eV": null, "lower_mark_eV": null, "upper_mark_eV": -3.4}, "Se 4p": {"electrons_per_atom": 4.5, "centre_eV": -3.27, "lower_mark_eV": -5.8, "upper_mark_eV": -1.8}}, "shares_within_0.3_eV_of_the_valence_band_top_percent": {"Pa 5f": 98, "Se 4p": 1}, "shares_within_0.3_eV_of_the_conduction_band_bottom_percent": {"Sb 5p": 32, "Pa 5f": 23, "Tl 6p": 21, "Se 4p": 13, "Pa 6d": 2, "the rest": 9}, "shares_of_the_highest_filled_state_percent": {"Pa 5f": 99, "Se 4p": 1}, "shares_of_the_lowest_empty_state_percent": {"Tl 6p": 39, "Sb 5p": 24, "Pa 5f": 13, "Se 4p": 13, "the rest": 11}}, "ground_state": {"method": "r²SCAN+rVV10", "program": "our DFT code", "energy_above_hull_meV_per_atom": 45, "magnetic_order": "antiferromagnetic"}, "notes_on_the_results": {"notes": ["Part of Tl 6p lies far down, among the s bands, which pull its lower mark down to −13.7 eV, and can pull its centre too, which comes out at −5.26 eV, so neither is given as a value.", "Part of Pa 6d lies far down, among the s bands, which pull its lower mark down to −13.7 eV, and can pull its centre too, which comes out at −4.96 eV, so neither is given as a value.", "Part of Sb 5p lies far down, among the s bands, which pull its lower mark down to −11.4 eV, and can pull its centre too, which comes out at −5.07 eV, so neither is given as a value.", "The remaining notes are on the crystal's structure and ground state.", "The ground state's moments on protactinium are the spins alone, without the orbital moments that spin–orbit coupling brings. The real moments on protactinium, and their order, may be quite different, or they may vanish."]}, "run_times": {"this_property": ["Our DFT code, r²SCAN+rVV10 single point with density of states (22 atoms, 60 k-points, 280-point k-mesh for the density of states, spin-polarised): 9.5 min on 16 vCPUs (Intel Xeon)."]}}